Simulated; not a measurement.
{"formula": "K2CrNpSe4", "space_group": "P2/m", "property": "orbital make-up of the electronic states", "method": {"name": "r²SCAN+rVV10, with Löwdin's projections of the states", "program": "our DFT code", "known_error": "In our tests on 61 crystals, our DFT code and VASP agreed within 0.05 eV on a centre and 1 point on a share nine times in ten, but another choice of orbitals often changes a share by 10 to 60% of itself, and typically moves a centre by 0.1 eV, or by 0.3 for an early metal's d and 0.7 for a metal's p."}, "notes": ["Our DFT code projects the states on free atoms' orbitals, made orthogonal by Löwdin's method, and our own script averages over energy, so counts and shares are approximate.", "A shell's centre is the mean energy of the middle 80% of its filled states, over all its element's atoms, and its marks are the means around their 10% and 90% points. Its count includes its share of the bonds, so a formally empty shell has one too.", "Energies are from the Fermi level, and states are counted down to −12 eV, or −17 for K 3p, Cr 3d, Np 6d and Se 4p. A shell may have gaps between its marks, so its centre is a mean and needn't be a level. Weight in a distant band can pull a mark far out, and the centre too.", "In reality the 5f states of Np are much changed by spin–orbit coupling and by correlation, which are left out, so their figures are only a rough guide.", "Densities of states are of both spins, and are converged to about 5%, except beside narrow peaks and in dips. Those at the Fermi level are averaged over about 0.1 eV, so beside a steep edge they take in its tail.", "The empty d shell of K isn't projected on, though those of Ca, Sr and Ba are. So the other atoms' figures take in part of that weight, and can read up to about a fifth higher than they would beside one of those three.", "The rest of the states lies in shells that aren't named, such as most elements' outer s, or in no orbital, as between the atoms. Most metals' empty p shells aren't projected on, so their neighbours' counts and shares take in part of that weight.", "The d shell of Np is wide enough to take in part of the neighbours' states, so its weight in the filled states and at the Fermi level can be too high.", "These states are calculated without spin–orbit coupling, which would split Se 4p.", "The remaining notes are on the crystal's structure and ground state.", "A partly filled 5f shell has several states in r²SCAN, and a calculation can end in one that is up to 0.1 eV per atom above the lowest, with another gap and another ranking of the magnetic orders.", "The ground state's moments on neptunium are the spins alone, without the orbital moments that spin–orbit coupling brings. The real moments on neptunium, and their order, may be quite different, or they may vanish.", "r²SCAN puts the filled 5f levels of neptunium too high and the empty ones too low, which can close a gap, and then makes its magnetic order unreliable.", "The ground state's two gaps alone don't show whether spin–orbit coupling has inverted the bands.", "Without a U, r²SCAN+rVV10 can turn an insulating sulfide or selenide with moments into a metal, as r²SCAN did GaV₄S₈ in our tests, though most such metals had no gap in HSE06 either.", "r²SCAN+rVV10 can give a metal moments that are too large, or that the real one lacks, and can choose the wrong order."], "caution": "The crystal's structure or ground state is in some doubt; see the notes after the results.", "values": {"filled_shells": {"K 3p": {"electrons_per_atom": 6.0, "centre_eV": -14.8, "lower_mark_eV": -15.2, "upper_mark_eV": -14.2}, "Cr 3d": {"electrons_per_atom": 4.6, "centre_eV": -2.84, "lower_mark_eV": -4.2, "upper_mark_eV": -1.8}, "Np 6d": {"electrons_per_atom": 2.1, "centre_eV": null, "lower_mark_eV": null, "upper_mark_eV": -2.2}, "Np 5f": {"electrons_per_atom": 4.1, "centre_eV": -0.91, "lower_mark_eV": -2.3, "upper_mark_eV": -0.4}, "Se 4p": {"electrons_per_atom": 4.8, "centre_eV": -3.11, "lower_mark_eV": -4.5, "upper_mark_eV": -1.9}}, "states_at_the_fermi_level_per_eV_per_atom": 0.24, "mean_states_per_eV_per_atom_in_ranges_from_the_fermi_level": {"−1.5 to 0 eV": 0.34, "−0.3 to 0 eV": 0.11, "0 to 0.3 eV": 0.34, "0 to 1.5 eV": 0.45}, "shares_at_the_fermi_level_percent": {"Cr 3d": 32, "Np 5f": 30, "Se 4p": 25, "Np 6d": 5, "the rest": 8}, "states_at_the_fermi_level_per_eV_per_atom_of_its_element": {"Cr 3d": 0.61, "Np 6d": 0.097, "Np 5f": 0.57, "Se 4p": 0.12}}, "structure": {"cell": {"a": 6.998, "b": 4.071, "c": 7.911, "beta": 107.61}, "sites": [["K", "1a", 0, 0, 0], ["K", "1e", 0.5, 0.5, 0], ["Cr", "1f", 0, 0.5, 0.5], ["Np", "1g", 0.5, 0, 0.5], ["Se", "2m", 0.2067, 0, 0.6924], ["Se", "2n", 0.2409, 0.5, 0.2959]], "relaxed_in": "r²SCAN+rVV10", "starting_structure": "a calculated one from the Alexandria database"}, "ground_state": {"method": "r²SCAN+rVV10", "program": "our DFT code", "energy_above_hull_meV_per_atom": 72, "magnetic_order": "ferromagnetic", "kind_of_order_is_decided_in_this_method": false}, "notes_on_the_results": {"notes": ["Part of Np 6d lies far down, among the s bands, which pull its lower mark down to −13.2 eV, and can pull its centre too, which comes out at −4.75 eV, so neither is given as a value.", "Within 1.5 eV of the Fermi level the density of states, per eV and atom and averaged over about 0.1 eV, is highest (1.41) at +1.35 eV. Unaveraged, it is under 0.002, as in a gap or a very light band, from about −1.39 to −0.99 eV.", "The remaining notes are on the crystal's structure and ground state.", "The magnetic order is undecided, since the states that were compared may fill their orbitals differently."]}, "run_times": {"this_property": ["Our DFT code, r²SCAN+rVV10 single point with density of states (8 atoms, 270 k-points, 1,440-point k-mesh for the density of states, spin-polarised): 6.0 min on 16 vCPUs (Intel Xeon)."]}}